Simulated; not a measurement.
{"series": "Ni(Me-amd)2* → Ni(Me-amd)* + Me-amd* (Me-amd is N,N'-dimethylacetamidinate, C4H9N2) on NiSi(111)", "what_changes": "the layer that covers the face", "about": "These values are gathered from the members' own records, and the series may have further members that aren't given here. A pair of members is compared in the methods that have both. The methods disagree on it if two put it in opposite orders, each by more than any stated margin, and it's otherwise too close to tell if one is within that margin. Signs are counted likewise. A percentage is null where the mean size is within the margin. Agreement between methods doesn't show that they're right.", "quantities": [{"quantity": "the top above the free molecule, in eV", "methods_and_checks": ["Plane-wave PAW DFT. rev-vdW-DF2 made the structures and vibrations, from starts that learned potentials proposed, and r²SCAN+rVV10, optB88-vdW and RPBE are single points on those structures. optB88-vdW is close kin to rev-vdW-DF2, so their agreement shows little. RPBE has no dispersion, so it binds large fragments too weakly, to the slab and to each other. A star marks what is adsorbed. Energies are electronic, with no zero-point energy unless they say so. PET-MAD ran with D3 dispersion. A covered cell keeps its whole layer, and no barrier to getting through that is counted. Against 15 barriers of small molecules on Ru, Rh, Ir and NiAl, derived from measurements (three are those of functionals that match molecular beams, one of them RPBE), the mean absolute error was 0.41 eV (46% of the mean size) in rev-vdW-DF2, 0.50 (55%) in r²SCAN+rVV10, 0.35 (39%) in optB88-vdW and 0.16 (18%) in RPBE. On average rev-vdW-DF2 put the 7 from the gas 0.56 eV (77%) too low, the 5 splittings on the surface 0.29 eV (31%) too low and the 3 recombinations 0.28 eV (22%) too high. In rev-vdW-DF2, 29 differences between them of over 0.2 eV (0.87 on average) were 58% off, and 86% had the right sign. So rev-vdW-DF2 missed our pass mark (0.2 eV and 25%, with differences under 50% off and 85% right in sign). RPBE met it. Trends between faces are barely tested. No measured case had a halogen, a precursor or a large ligand, or was on Mo or a silicide. That check is of clean faces. Among spectators only two values were checked, water's binding among O on Ru and CO's barrier to burning among O on Rh (with 0.44 of a layer, against the measured 0.5), and the mean absolute error was 0.18 eV (20% of the mean size) in rev-vdW-DF2, 0.33 (37%) in r²SCAN+rVV10, 0.18 (21%) in optB88-vdW and 0.27 (30%) in RPBE. These are too few for a pass."], "members": [{"member": "none", "rev-vdW-DF2": -4.67, "r²SCAN+rVV10": -5.09, "optB88-vdW": -4.75, "RPBE": -2.2}, {"member": "Me-amd*, 2 in the cell, or 1.3 a nm² (Me-amd is N,N'-dimethylacetamidinate, C4H9N2)", "note": "Its own record lists doubts.", "rev-vdW-DF2": -3.68, "r²SCAN+rVV10": -3.95, "optB88-vdW": -3.87, "RPBE": -1.2}, {"member": "H*, 4 in the cell, or 2.6 a nm²", "note": "Its own record lists doubts.", "rev-vdW-DF2": -4.19, "r²SCAN+rVV10": -4.57, "optB88-vdW": -4.28, "RPBE": -1.59}, {"member": "N(CH3)2*, 4 in the cell, or 2.6 a nm²", "note": "On the lowest proposed path DFT found no saddle, and its start relaxed straight to the products. Its own record lists doubts. ", "r²SCAN+rVV10": -3.76, "optB88-vdW": -3.62, "RPBE": 0.36}, {"member": "Si*, 4 in the cell, or 2.6 a nm²", "rev-vdW-DF2": -4.2, "r²SCAN+rVV10": -4.43, "optB88-vdW": -4.36, "RPBE": -2.19}, {"member": "CH3*, 6 in the cell, or 3.9 a nm²", "note": "In DFT a rough band between a minimum of the reactants and one of the products showed no saddle above both, so the top is the highest minimum on it. Its own record lists doubts.", "r²SCAN+rVV10": -3.98, "optB88-vdW": -3.79, "RPBE": -0.54}, {"member": "I*, 6 in the cell, or 3.9 a nm²", "note": "On the lowest proposed path DFT found no saddle, and its start relaxed straight to the products. Its own record lists doubts.", "rev-vdW-DF2": -3.94, "r²SCAN+rVV10": -4.21, "optB88-vdW": -4.12, "RPBE": -0.44}, {"member": "Cl*, 8 in the cell, or 5.2 a nm²", "note": "Its own record lists doubts. ", "rev-vdW-DF2": -3.8, "r²SCAN+rVV10": -4.12, "optB88-vdW": -3.99, "RPBE": -0.5}, {"member": "Ni*, 12 in the cell, or 7.8 a nm²", "note": "Its own record lists doubts.", "rev-vdW-DF2": -4.28, "r²SCAN+rVV10": -4.51, "optB88-vdW": -4.37, "RPBE": -1.57}]}]}